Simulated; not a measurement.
{"material": "amorphous La₁O₁.₀₉N₀.₂₇ on 4H-SiC", "family": "amorphous insulators on GaN and silicon carbide", "design": {"channel": "4H-SiC", "host": "La", "guest": null, "share": 0.5, "nitrogen": 0.2}, "what": "one cell of amorphous La₁O₁.₀₉N₀.₂₇", "formula": "La39N11O42", "method": "Quenched from the melt with the learned potential PET-MAD, which also gave the vibrations, and relaxed with its cell in r²SCAN (our DFT code). The gap with vibrations is from one snapshot, so its difference from the gap at rest is noisy. A gap is at Γ. It passes over one filled level for every 20 anions, and up to as many empty ones that are spread over fewer than ten atoms. The optical permittivity is from r²SCAN in VASP.", "check_against_measurements": {"summary": "Barriers for holes were compared with 18 photoemission values from three groups, mostly of simple oxides on GaN. A change of insulator within one group's values was 0.63 eV off, against 1.03 eV for predicting no change, but among the metal oxides alone it was hardly better than predicting no change. Barriers for electrons failed the same check (1.6 eV off, no better than no change), and oxynitrides, the interface's own dipole and the other properties are unchecked.", "properties": {"barrier for holes": {"bar": "missed, with an error in a change of 0.63 eV, where 0.5 was allowed and predicting no change gives 1.03", "least_change_taken_as_resolved": "0.65 eV"}}, "failed": {"barrier for electrons": "an error in a change of 1.63 eV, against a bar of 0.50 and 1.60 for predicting no change"}}, "known_limit": "Against 12 measured cases on GaN and SiC, ten of this method's conduction edges were within about 0.8 eV, as often high as low. MgO's was about 3 eV too low, and that of an oxide of Al and Ti 1.5 eV too high. So a change in the barrier for electrons between insulators was no better than predicting none.", "caveats": ["By our own rule, a cell is partly crystallised if its cations' strongest Bragg peak is over half a perfect crystal's. Glassy ones have 0.15 to 0.4 of it, and some lie between.", "The hybrid's gaps of these glasses can miss those of real films by about 2 eV either way. Silica's is 9.9 eV against a measured 8.9 (Afanas'ev and Stesmans, 2000), and MgO's barriers on GaN are 2.3 eV for holes and 0.1 for electrons, against a measured 1.2 and 2.8 (Supardan and colleagues, 2019)."], "quench_ps": 14.1, "partly_crystallised": true, "density_g_cm3": 5.848, "optical_permittivity_zz": 4.818, "gap_ev": {"r2scan": 2.176, "hse06": 2.903, "dielectric_dependent_pbe0": 3.326, "dielectric_dependent_pbe0_with_vibrations": 3.179}, "cations": {"La": {"anions_around": 5.59, "median_bond_angstrom": 2.451}}, "largest_force_left_ev_angstrom": 0.041, "structure_from_learned_potential": {"lattice_angstrom": [[12.044, 0.0, 0.0], [0.0, 12.044, 0.0], [0.0, 0.0, 12.044]], "sites_fractional": [["La", 0.803, 0.8689, 0.9362], ["La", 0.561, 0.9386, 0.7711], ["La", 0.7907, 0.0542, 0.6174], ["N", 0.9853, 0.0138, 0.5864], ["La", 0.56, 0.2153, 0.3396], ["La", 0.3088, 0.4271, 0.4875], ["O", 0.053, 0.6094, 0.0831], ["O", 0.8424, 0.3905, 0.966], ["La", 0.3721, 0.7668, 0.2877], ["La", 0.7739, 0.3883, 0.4981], ["La", 0.145, 0.6948, 0.5102], ["La", 0.0268, 0.6565, 0.8817], ["N", 0.1056, 0.4735, 0.8432], ["N", 0.6837, 0.0999, 0.7748], ["La", 0.6039, 0.7263, 0.0923], ["La", 0.0503, 0.4758, 0.644], ["O", 0.6271, 0.3392, 0.8488], ["La", 0.5161, 0.3866, 0.9894], ["N", 0.597, 0.2619, 0.1154], ["O", 0.1916, 0.0711, 0.6917], ["O", 0.4348, 0.0727, 0.6849], ["O", 0.446, 0.4091, 0.6321], ["La", 0.6116, 0.8772, 0.4282], ["O", 0.1742, 0.1044, 0.4269], ["O", 0.6447, 0.5262, 0.0524], ["La", 0.0335, 0.7887, 0.1564], ["La", 0.5624, 0.2401, 0.6826], ["O", 0.4984, 0.7364, 0.6891], ["O", 0.4028, 0.6158, 0.1548], ["La", 0.3227, 0.8638, 0.9994], ["O", 0.1866, 0.4231, 0.141], ["La", 0.8182, 0.7362, 0.6558], ["La", 0.5133, 0.5147, 0.2816], ["O", 0.7238, 0.5091, 0.6608], ["La", 0.3252, 0.6933, 0.7543], ["O", 0.6519, 0.3891, 0.3384], ["N", 0.009, 0.6878, 0.6556], ["La", 0.0828, 0.1832, 0.5815], ["O", 0.6142, 0.8257, 0.9259], ["O", 0.8485, 0.5108, 0.3138], ["O", 0.9966, 0.8535, 0.9686], ["N", 0.7905, 0.7962, 0.1454], ["La", 0.7391, 0.5069, 0.8604], ["La", 0.544, 0.0527, 0.0996], ["O", 0.4651, 0.867, 0.1411], ["O", 0.5851, 0.709, 0.2917], ["N", 0.168, 0.1607, 0.1482], ["O", 0.865, 0.8977, 0.7521], ["O", 0.9657, 0.1743, 0.9327], ["La", 0.3122, 0.1172, 0.8354], ["O", 0.0045, 0.7141, 0.3418], ["La", 0.7659, 0.3944, 0.1667], ["La", 0.7638, 0.1945, 0.9254], ["O", 0.1294, 0.5047, 0.4433], ["O", 0.3795, 0.541, 0.8908], ["O", 0.6969, 0.6882, 0.5004], ["O", 0.6308, 0.0372, 0.2934], ["O", 0.6654, 0.9119, 0.6057], ["O", 0.4068, 0.1227, 0.2236], ["La", 0.0653, 0.9188, 0.7403], ["La", 0.8003, 0.9812, 0.2177], ["O", 0.4244, 0.9185, 0.4078], ["O", 0.4386, 0.015, 0.9337], ["La", 0.2907, 0.4092, 0.7842], ["La", 0.5535, 0.5901, 0.5868], ["La", 0.0091, 0.9195, 0.4192], ["La", 0.0377, 0.5041, 0.2665], ["N", 0.9524, 0.3363, 0.1866], ["La", 0.0302, 0.3495, 0.0014], ["O", 0.2041, 0.8571, 0.4145], ["O", 0.8317, 0.6737, 0.8487], ["O", 0.2498, 0.5683, 0.6363], ["La", 0.0374, 0.1941, 0.2837], ["O", 0.2292, 0.8303, 0.6526], ["O", 0.3439, 0.2886, 0.9399], ["La", 0.2555, 0.0114, 0.269], ["O", 0.417, 0.5871, 0.4305], ["O", 0.2146, 0.7227, 0.91], ["N", 0.2245, 0.845, 0.16], ["La", 0.0585, 0.0424, 0.0292], ["N", 0.999, 0.005, 0.2374], ["La", 0.2526, 0.5746, 0.042], ["O", 0.1963, 0.3375, 0.6288], ["N", 0.6737, 0.2256, 0.5285], ["La", 0.3165, 0.2792, 0.1484], ["O", 0.1975, 0.9871, 0.9094], ["O", 0.4024, 0.3554, 0.3234], ["La", 0.7982, 0.6949, 0.3288], ["O", 0.7438, 0.037, 0.0373], ["O", 0.947, 0.3303, 0.5575], ["La", 0.3051, 0.9755, 0.5524], ["O", 0.8149, 0.8877, 0.3974]]}, "structure_after_r2scan": {"lattice_angstrom": [[12.337, 0.225, -0.129], [0.225, 12.221, -0.28], [-0.129, -0.28, 11.769]], "sites_fractional": [["La", 0.8058, 0.8703, 0.9418], ["La", 0.5582, 0.937, 0.7694], ["La", 0.7927, 0.031, 0.6143], ["N", 0.9883, 0.0161, 0.593], ["La", 0.568, 0.2249, 0.3173], ["La", 0.3187, 0.4336, 0.4781], ["O", 0.0581, 0.617, 0.0801], ["O", 0.845, 0.3922, 0.9595], ["La", 0.3634, 0.7655, 0.2942], ["La", 0.7704, 0.3733, 0.5087], ["La", 0.133, 0.6903, 0.5146], ["La", 0.0266, 0.6454, 0.866], ["N", 0.103, 0.4631, 0.8313], ["N", 0.6782, 0.0946, 0.7776], ["La", 0.6057, 0.7328, 0.0946], ["La", 0.0549, 0.4606, 0.6205], ["O", 0.6282, 0.339, 0.8452], ["La", 0.519, 0.3826, 0.9896], ["N", 0.6136, 0.2664, 0.1112], ["O", 0.192, 0.0656, 0.705], ["O", 0.4304, 0.0691, 0.6916], ["O", 0.4448, 0.4104, 0.6266], ["La", 0.6059, 0.8829, 0.4171], ["O", 0.1801, 0.0802, 0.4455], ["O", 0.6374, 0.5289, 0.0511], ["La", 0.0394, 0.7931, 0.154], ["La", 0.5624, 0.2285, 0.6792], ["O", 0.4856, 0.7471, 0.695], ["O", 0.3898, 0.6077, 0.1623], ["La", 0.3066, 0.8644, 0.0042], ["O", 0.1782, 0.4216, 0.1256], ["La", 0.8157, 0.7226, 0.6567], ["La", 0.5238, 0.5229, 0.2795], ["O", 0.7199, 0.5112, 0.6635], ["La", 0.3216, 0.6878, 0.7567], ["O", 0.6652, 0.396, 0.3429], ["N", 0.9939, 0.6518, 0.6513], ["La", 0.0874, 0.175, 0.5941], ["O", 0.6159, 0.8547, 0.9473], ["O", 0.8521, 0.538, 0.2695], ["O", 0.9959, 0.8711, 0.9775], ["N", 0.78, 0.8107, 0.1561], ["La", 0.7357, 0.5076, 0.8634], ["La", 0.5496, 0.0264, 0.088], ["O", 0.4555, 0.866, 0.1427], ["O", 0.5782, 0.7157, 0.2891], ["N", 0.1757, 0.1654, 0.1721], ["O", 0.8675, 0.8884, 0.7507], ["O", 0.9694, 0.172, 0.9217], ["La", 0.3117, 0.115, 0.8472], ["O", 0.0048, 0.7224, 0.3425], ["La", 0.7734, 0.398, 0.1624], ["La", 0.7629, 0.1926, 0.9279], ["O", 0.1342, 0.5053, 0.4277], ["O", 0.3745, 0.5405, 0.8826], ["O", 0.6939, 0.6813, 0.4966], ["O", 0.6231, 0.035, 0.2894], ["O", 0.659, 0.9021, 0.6039], ["O", 0.4171, 0.1259, 0.206], ["La", 0.0621, 0.9306, 0.7608], ["La", 0.8002, 0.9957, 0.2325], ["O", 0.4222, 0.92, 0.4153], ["O", 0.4283, 0.001, 0.9338], ["La", 0.295, 0.4042, 0.7709], ["La", 0.5557, 0.6005, 0.5871], ["La", 0.0247, 0.9287, 0.4186], ["La", 0.0371, 0.5083, 0.2521], ["N", 0.9548, 0.3305, 0.1834], ["La", 0.028, 0.3462, 0.9876], ["O", 0.2167, 0.8308, 0.426], ["O", 0.8282, 0.6721, 0.8548], ["O", 0.2459, 0.5642, 0.6334], ["La", 0.0355, 0.2125, 0.3049], ["O", 0.2057, 0.823, 0.6693], ["O", 0.3457, 0.2935, 0.9367], ["La", 0.2753, 0.0256, 0.2732], ["O", 0.4249, 0.591, 0.4322], ["O", 0.2067, 0.7182, 0.9132], ["N", 0.2167, 0.8588, 0.1697], ["La", 0.0508, 0.0558, 0.0505], ["N", 0.9907, 0.029, 0.2541], ["La", 0.2499, 0.5666, 0.0354], ["O", 0.2074, 0.3304, 0.6053], ["N", 0.6772, 0.2178, 0.5273], ["La", 0.3122, 0.2809, 0.1458], ["O", 0.1907, 0.9984, 0.9278], ["O", 0.4149, 0.3627, 0.3097], ["La", 0.807, 0.7096, 0.3317], ["O", 0.7638, 0.0417, 0.0413], ["O", 0.9562, 0.3165, 0.5186], ["La", 0.2994, 0.9555, 0.566], ["O", 0.8211, 0.9051, 0.4145]]}, "run_times": ["r²SCAN and HSE06 on the channel's crystal in our DFT code (8 atoms): 8 s on 16 vCPUs (Intel Xeon).", "melt, quench and vibrations of the glass with PET-MAD, 6 runs (92 atoms): 1,346 to 2,414 s each on 4 vCPUs (AMD EPYC).", "r²SCAN relaxation of the glass in our DFT code, 6 runs (92 atoms): 142 to 926 s each on 16 vCPUs (AMD EPYC, Intel Xeon).", "levels of the glass in our DFT code, once with HSE06 and twice with dielectric-dependent PBE0, 6 runs (92 atoms): 283 to 610 s each on 16 vCPUs (AMD EPYC, Intel Xeon).", "melt and quench of the insulator on the channel with PET-MAD, 10 runs (264 atoms): 1,027 to 1,614 s each on 16 vCPUs (AMD EPYC).", "r²SCAN relaxation of the stack in our DFT code, 10 runs (360 atoms): 288 to 1,242 s each on 16 vCPUs (AMD EPYC, Intel Xeon)."]}